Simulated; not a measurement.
{"formula": "LaIr4In6", "space_group": "I-42m", "property": "relaxed structure and formation energy", "method": {"name": "r²SCAN", "program": "dft", "known_error": "On alloys and other crystals with few anions or none in our tests, it missed measured formation enthalpies by 0.05 eV per atom and volumes by 1.5% on average. Its competing phases and elements may have used any of our builds. Put on one zero, their energies agreed within 0.13 meV per atom in nine of ten, but about one magnetic run in fifty ended in another state."}, "notes": ["A learned potential took the relaxation's first steps, and DFT finished it. No distortion of lower symmetry was looked for, except any that an order of spins or orbitals brings, so the crystal may be unstable against one.", "The values with spin–orbit coupling rest on a further run, with no atom moved. All the others leave it out.", "The hull is built from a list of measured and predicted phases of these elements, in the same method. Most of those were relaxed by a learned potential and then loosely by DFT, which in a few left the potential's cell as it was.", "In our tests the cohesive energies of 22 transition metals missed by 0.4 eV per atom on average, and a compound carries its elements' errors in proportion.", "The states at the Fermi level are averaged over about 0.1 eV.", "A label such as In1 counts that element's sites, in the structure's order.", "The formation energy is relative to double hcp La, fcc Ir and tetragonal In.", "Our list of phases has no other structure of this formula, so none was compared."], "values": {"formation_energy_eV_per_atom": -0.396, "energy_above_hull_meV_per_atom": 34, "cohesive_energy_eV_per_atom": 4.65, "band_gap_eV": 0.0, "states_at_fermi_level_per_eV_per_atom": 0.58, "unenhanced_sommerfeld_coefficient_mJ_per_K2_per_mol_of_atoms": 1.38, "density_g_per_cm3": 10.99, "volume_Å3_per_atom": 21.92, "magnetic_order": "none", "formation_energy_with_spin_orbit_eV_per_atom": -0.388, "band_gap_with_spin_orbit_eV": 0.0, "states_at_fermi_level_with_spin_orbit_per_eV_per_atom": 0.67, "dimensions_of_bonding": 3, "is_polar": false, "nearest_neighbours_Å": {"Ir–In": 2.62, "La–Ir": 3.27}, "neighbours": {"La": "4 Ir at 3.27 Å and 12 In (4 at 3.42, 4 at 3.48 and 4 at 3.77 Å)", "Ir": "6 In (1 at 2.62, 2 at 2.67 and 3 at 2.79 Å), 2 Ir at 2.86 Å and 1 La at 3.27 Å", "In1": "4 Ir at 2.67 Å, 4 In at 3.28 Å and 2 La at 3.48 Å", "In2": "4 Ir (1 at 2.62 and 3 at 2.79 Å), 3 In (2 at 3.28 and 1 at 3.50 Å) and 2 La at 3.42 and 3.77 Å [4 more In at 3.73 Å]"}, "lowest_mixture_of_other_formulas": [{"formula": "IrIn2", "space_group": "Fm-3m", "share_of_atoms": 0.66, "formation_energy_eV_per_atom": -0.282, "structure_is_from": "Alexandria"}, {"formula": "La5Ir6In11", "space_group": "Cmmm", "share_of_atoms": 0.21, "formation_energy_eV_per_atom": -0.68, "structure_is_by_analogy": true}, {"formula": "LaIr2", "space_group": "Fd-3m", "share_of_atoms": 0.129, "formation_energy_eV_per_atom": -0.781, "structure_is_from": "the Materials Project"}], "energy_above_that_mixture_meV_per_atom": 34}, "structure": {"cell": {"a": 6.955, "c": 9.971}, "sites": [["La", "2a", 0, 0, 0], ["Ir", "8i", 0.1758, 0.1758, 0.4259], ["In", "4c", 0, 0.5, 0], ["In", "8i", 0.178, 0.178, 0.7057]], "relaxed_in": "r²SCAN", "before_relaxation": {"source": "a calculated one from the Alexandria database", "space_group": "I-42m", "cell": {"a": 6.989, "c": 10.093}, "sites": [["La", "2a", 0, 0, 0], ["Ir", "8i", 0.1764, 0.1764, 0.4267], ["In", "4c", 0, 0.5, 0], ["In", "8i", 0.1779, 0.1779, 0.7065]]}}, "notes_on_the_results": {"notes": ["The relaxed crystal is itself among the listed phases, one from Alexandria.", "No lower state came from starting with parallel or opposed spins."]}, "run_times": {"relaxation_and_ground_state": ["The learned potential PET-MAD, first guess at the structure, which DFT may not use (11 atoms): 13 s on 4 vCPUs (AMD EPYC).", "r²SCAN single point, 8 runs (11 atoms): from 10 s (128 k-points, light settings) to 24 s (5×5×5 k-mesh, spin-polarised, light settings) on 4 vCPUs (AMD EPYC), summing to 2.6 min.", "r²SCAN single point, 4 runs (spin-polarised, light settings): from 12 s to 23 s (both of those: 22 atoms, 64 k-points) on 16 vCPUs (AMD EPYC), summing to 62 s.", "r²SCAN relaxation (11 atoms, 200 k-points, 5 steps): 12 s on 16 vCPUs (AMD EPYC).", "r²SCAN single point with band energies (11 atoms, 200 k-points, bands at 106 k-points): 15 s on 16 vCPUs (AMD EPYC).", "r²SCAN single point with density of states (11 atoms, 75 k-points, 600-point k-mesh for the density of states): 26 s on 4 vCPUs (AMD EPYC).", "r²SCAN+SOC single point with density of states (11 atoms, 75 k-points, 600-point k-mesh for the density of states): 33 s on 16 vCPUs (AMD EPYC).", "Together these used 45 vCPU-minutes."]}}